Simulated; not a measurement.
{"formula": "Sc5MgIn4", "space_group": "Pmmm", "property": "magnetic ground state among collinear orders", "method": {"name": "r²SCAN", "program": "dft", "known_error": "On metals with no moment on V to Ni or in an f shell in our tests, it told rightly whether a magnet has a net moment or is an antiferromagnet in 4 of 7, gave moments to 7 of 18 that have no magnetic order, and made weak magnets' moments several times too large. Its competing phases and elements may have used any of our builds. Put on one zero, their energies agreed within 0.13 meV per atom in nine of ten, but about one magnetic run in fifty ended in another state."}, "notes": ["The moments are spins alone, and a site's is that within a sphere whose radius is about 0.4 of its atom's shortest bond.", "A label such as Sc1 counts that element's sites, in the structure's order."], "caution": "Some of these results are doubtful; see the notes after them.", "structure": {"cell": {"a": 3.255, "b": 4.313, "c": 15.997}, "sites": [["Sc", "1a", 0, 0, 0], ["Sc", "2q", 0, 0, 0.1977], ["Sc", "2q", 0, 0, 0.3961], ["Mg", "1h", 0.5, 0.5, 0.5], ["In", "2t", 0.5, 0.5, 0.0997], ["In", "2t", 0.5, 0.5, 0.3003]], "relaxed_in": "r²SCAN", "starting_structure": "a calculated one from the Alexandria database"}, "values": {"magnetic_order": "antiferromagnetic", "kind_of_order_is_decided_in_this_method": false, "net_moment_μB_per_formula_unit": 0.0, "site_moments_μB": {"Sc1": [0.37, -0.37], "Sc2": [0.37, -0.37], "Sc3": [0.27, -0.27]}, "list_of_orders_from_another_structure_or_filling": [{"order": "the ground state's order (spins opposed in all of the Sc3–Sc3 pairs at 3.32 Å and half of the Sc1–Sc1 pairs at 3.82 Å)", "energy_meV_per_magnetic_atom": -7.5}, {"order": "parallel spins", "energy_meV_per_magnetic_atom": 0}, {"order": "spins opposed in all of the Sc3–Sc3 pairs at 3.32 Å and all of the Sc1–Sc1 pairs at 3.82 Å", "energy_meV_per_magnetic_atom": 1.2}]}, "ground_state": {"method": "r²SCAN", "program": "dft", "energy_above_hull_meV_per_atom": 26}, "notes_on_the_results": {"notes": ["By their coarse meshes of k-points, the list's energies can be several meV off.", "The runs in the list of orders had another structure, spin state or filling of the orbitals than the ground state, so their energies don't measure the coupling of its spins.", "The crystal's relaxation began in space group P4/mmm with 10 atoms in the primitive cell, and didn't keep that symmetry.", "The magnetic order is undecided, since the lowest states are too close to rank with confidence. One of them has a net moment of 2.0 μB per formula unit, and the values are for another. Spins are parallel out to 3.25 Å, and opposed in all of the Sc3–Sc3 pairs at 3.32 Å and in all of the Sc1–Sc1 pairs at 4.31 Å. DFT often gives a metal weak moments that the real one lacks, so this one's may not be real.", "This is the lowest state found from 22 collinear starts. The list's distances and energies, per Sc, are from rougher runs with fewer k-points, on one structure from earlier in the search, far from the final one. With the two compared states relaxed and with the full k-points, this state lies 2.9 meV per Sc below parallel spins.", "Parallel spins gain 50 meV per Sc by a distortion that changes the crystal's symmetry, to which an opposed order led, and the comparison allows for that."]}}